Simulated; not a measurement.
{"formula": "La2Ir3PdGe4", "space_group": "P-4m2", "property": "plasma frequency and Fermi velocity", "method": {"name": "r²SCAN", "program": "The DFT code and BoltzTraP2 26.3.1", "known_error": "In our tests on 28 metals, its plasma frequencies missed the measured ones by 13% in the median and were mostly too high, most of all in the magnets Fe and FeSn, at 1.7 and 2.6 times the measured."}, "notes": ["BoltzTraP2 interpolated the bands from 660 irreducible k-points. The sums over the Fermi surface are at 300 K, without spin–orbit coupling. The plasma frequency is Drude's, unscreened. All electrons are taken to have one mean free path λ, which isn't calculated. Correlations that make electrons heavier are left out."], "values": {"plasma_frequency_eV": 3.81, "rms_fermi_velocity_1e5_m_per_s": 4.09, "resistivity_times_mean_free_path_1e-16_ohm_m2": 14.8, "lowest_plasma_frequency_eV": 1.8, "highest_plasma_frequency_eV": 4.5, "resistivity_times_mean_free_path_along_best_axis_1e-16_ohm_m2": 10.9, "resistivity_times_mean_free_path_along_worst_axis_1e-16_ohm_m2": 53.5}, "structure": {"cell": {"a": 4.335, "c": 10.079}, "sites": [["La", "2g", 0, 0.5, 0.2584], ["Ir", "1a", 0, 0, 0], ["Ir", "2g", 0, 0.5, 0.6252], ["Pd", "1b", 0.5, 0.5, 0], ["Ge", "1c", 0.5, 0.5, 0.5], ["Ge", "1d", 0, 0, 0.5], ["Ge", "2g", 0, 0.5, 0.8689]], "relaxed_in": "r²SCAN", "starting_structure": "a calculated one from the Alexandria database"}, "ground_state": {"method": "r²SCAN", "program": "dft", "energy_above_hull_meV_per_atom": 19, "magnetic_order": "none"}, "notes_on_the_results": {"notes": ["The plasma frequency is 4.50 eV in the ab plane and 1.80 along c, with a root mean square of 3.81. On their own k-mesh, these sums have 0.63 states per eV and atom at the Fermi level.", "The resistivity times λ is 10.9 × 10⁻¹⁶ Ω m² in the ab plane and 53.5 along c, with a harmonic mean of 14.8."]}, "run_times": {"this_property": ["r²SCAN single point with band energies (10 atoms, 256 k-points, bands at 50 k-points): 39 s on 4 vCPUs (AMD EPYC).", "r²SCAN single point with band energies, 6 runs (10 atoms, 256 k-points): from 13 s (bands at 126 k-points) to 35 s (bands at 320 k-points) on 16 vCPUs (AMD EPYC), summing to 2.6 min.", "BoltzTraP2, band interpolation and Boltzmann transport, 4 runs (10 atoms, 8 bands): from 4 s (50 irreducible k-points) to 8 s (660 irreducible k-points) on 4 vCPUs (AMD EPYC), summing to 23 s.", "Together these used 46 vCPU-minutes."]}}